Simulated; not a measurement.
{"material": "amorphous SiO₂/largely crystalline HfO₂ with an oxide layer of 75% Be and 25% Ce", "family": "dipole layers between amorphous silica and largely crystalline hafnia", "design": {"dopant": "Be", "codopant": "Ce", "share": 25}, "added_cations_1e14_per_cm2": {"Be": 5.44, "Ce": 1.81}, "method": "Learned potentials made this structure. NEP89 quenched the two films, and PET-MAD relaxed them, and then, with every mass set to 25 u, melted the middle of the stack at 5000 K, held it at 3200 K for 4.5 ps, cooled it to 1400 K in 9 ps and then to 100 K, and relaxed it. r²SCAN at 500 eV (PAW, Γ point, dipole correction) then relaxed it for up to 12 steps, towards 0.12 eV/Å. Atoms tagged 0 stayed where the potentials put them, and those tagged 2 moved as one body. The undoped stacks' and crystalline oxides' values were calculated beforehand in the DFT code, with the same PAW files. A threshold shift is the vacuum step of a blank, which is the same stack with a layer of HfO₂, less this stack's.", "check_against_measurements": "This method missed its check: for six elements, differences between mean shifts were 0.32 V off, where 0.25 was allowed and predicting no change gives 0.44. That supports a large change's direction, and not its size. The other quantities are unchecked. No measured shift was compared for Be. No measured shift was compared for Ce.", "limits": "There is no silicon channel, gate metal or fixed charge, and the layer was put at the interface by hand. The potentials have no explicit long-range electrostatics. PET-MAD's energies favour large dipoles more than r²SCAN's do, so it probably exaggerates differences between layers. The slab's free faces can set its gap. The melt's height is fixed by an assumed volume for each oxide, which the added thickness mostly repeats.", "note": "This is one small glass. Its step scatters from glass to glass by 0.6 to 1.2 V, depending on the layer, so only the mean of many is a prediction. A state's shares are as the DFT code divides it among the atoms, and another division would give other shares.", "zero_of_the_shifts": "The blank only adds HfO₂ to HfO₂, which should shift nothing, yet its vacuum step lies 0.26 ± 0.05 V from that of the stack with no layer, for an unknown cause. So the zero of these shifts is unsure by about that much, and those from the blank were mostly more negative than the measured ones. This layer's mean shift is negative from the blank and positive from the stack with no layer, so the calculation doesn't show which way it moves a threshold.", "threshold_shift_of_all_cells_V": {"mean": -0.1, "standard_error": 0.067, "cells": 124, "mean_from_the_stack_with_no_layer": 0.153}, "r2SCAN": {"vacuum_step_hafnia_less_silica_eV": -1.965, "slab_gap_eV": 1.473, "highest_filled_state_shares": {"Si": 0.04, "O": 0.95, "Hf": 0.0, "Be": 0.01, "Ce": 0.0}, "lowest_empty_state_shares": {"Si": 0.0, "O": 0.03, "Hf": 0.0, "Be": 0.0, "Ce": 0.96}, "threshold_shift_V": -0.127, "largest_force_left_eV_per_angstrom": 0.067, "dopants": {"Be": {"effective_coordination_number": 3.03, "oxygen_bond_angstrom": 1.563, "share_of_its_oxygens_on_Si": 0.56, "share_of_its_oxygens_on_Hf": 0.72}, "Ce": {"effective_coordination_number": 4.95, "oxygen_bond_angstrom": 2.252, "share_of_its_oxygens_on_Si": 0.27, "share_of_its_oxygens_on_Hf": 0.82}}, "Si_O_Si_bridges": 40, "oxygens_on_one_Si": 16, "O_O_bonds": 0}, "structure_from_the_learned_potentials": {"cell_angstrom": [10.5, 10.5, 28.0], "elements": "Si O Si Si Si O O O O Si O O Si O O O O O Si O O Si O O Si Si O Si O Si O O O O Si O O Si O Si O O O Si Si O Si Si Si O Si O O O Si O O O O O O O O Si O O O O O Si O O O Hf Hf Hf Hf Hf Hf O Hf O Hf O O O O O Hf Hf O O O O Hf O O O Hf O O O O O Hf O O O O Hf Hf Hf Hf O O O O O O O O Hf O Hf O O O Hf O O O O Hf O O O O Hf O Hf O O Hf O O Be Ce Be Ce O O O Be O O O Be Be Be O O O", "tags": "111101100011101111100011001001100010010001111001001111000110010000110111121221211111212122211222211112121211212212112211112112211122112222221222111111111111111111", "positions_angstrom": [[6.063, 7.495, 11.83], [9.661, 10.106, 11.692], [3.994, 9.344, 15.336], [2.728, 7.969, 9.223], [8.864, 7.868, 6.297], [10.012, 2.202, 11.791], [9.258, 7.897, 10.191], [5.533, 2.681, 6.634], [7.373, 4.471, 5.994], [2.384, 2.802, 8.85], [3.562, 7.89, 14.782], [9.304, 4.14, 10.269], [5.273, 4.54, 11.547], [10.433, 10.126, 8.525], [3.474, 9.432, 9.374], [8.769, 1.23, 9.727], [6.633, 7.889, 10.346], [3.204, 1.63, 9.621], [7.969, 7.455, 9.402], [9.747, 3.645, 5.345], [7.304, 3.575, 8.438], [9.928, 2.061, 5.726], [6.07, 5.848, 12.268], [6.97, 8.178, 13.006], [4.35, 5.27, 8.754], [6.373, 3.944, 7.145], [2.171, 7.638, 10.697], [0.784, 9.171, 7.513], [3.167, 4.187, 8.635], [2.882, 7.756, 12.152], [0.901, 4.536, 11.854], [6.188, 0.344, 5.616], [8.029, 0.079, 7.461], [1.421, 7.861, 8.198], [0.083, 3.43, 10.925], [2.064, 2.247, 7.386], [4.922, 0.519, 7.968], [5.988, 1.582, 11.802], [10.311, 8.581, 6.376], [8.949, 4.845, 6.127], [3.718, 6.763, 8.834], [9.034, 5.045, 14.0], [4.486, 7.937, 11.967], [8.484, 4.56, 8.964], [4.243, 0.397, 9.422], [1.906, 10.106, 6.83], [2.13, 1.106, 6.253], [8.994, 0.984, 11.334], [5.07, 1.144, 6.468], [5.334, 5.141, 7.486], [0.728, 8.615, 13.765], [5.064, 1.456, 13.075], [5.359, 0.664, 10.573], [7.714, 5.874, 9.403], [7.746, 10.481, 5.855], [3.649, 1.097, 5.67], [9.071, 6.394, 5.622], [5.233, 5.06, 10.04], [6.164, 3.202, 11.556], [9.815, 1.931, 7.354], [0.899, 1.515, 5.255], [6.01, 7.592, 15.587], [9.45, 4.824, 7.684], [9.256, 0.728, 8.293], [8.181, 7.773, 7.782], [7.981, 8.925, 5.415], [2.924, 4.106, 16.853], [7.526, 1.078, 12.036], [8.751, 1.072, 5.138], [10.073, 0.586, 15.416], [3.204, 0.149, 14.826], [1.07, 3.028, 9.733], [9.973, 5.52, 16.943], [7.063, 9.116, 22.433], [5.505, 7.603, 17.622], [8.813, 6.532, 21.334], [5.31, 1.28, 21.331], [9.856, 3.792, 15.541], [5.311, 6.53, 21.335], [7.056, 5.978, 17.236], [6.997, 4.702, 18.83], [5.369, 9.068, 19.037], [7.264, 8.958, 14.829], [10.391, 8.3, 18.045], [1.81, 10.411, 22.802], [8.875, 0.525, 19.092], [0.066, 5.124, 20.855], [1.685, 6.328, 19.101], [0.062, 9.119, 22.434], [1.811, 6.53, 21.338], [0.058, 10.373, 20.85], [1.776, 1.049, 19.146], [3.774, 4.25, 12.015], [3.56, 10.368, 20.847], [0.062, 3.867, 22.436], [7.063, 2.394, 21.044], [1.809, 2.717, 22.859], [5.35, 6.218, 19.222], [8.878, 7.187, 17.32], [5.475, 9.969, 14.797], [8.647, 3.668, 18.989], [8.813, 7.968, 22.861], [0.915, 7.312, 14.741], [5.311, 10.409, 22.804], [6.986, 10.438, 18.674], [0.063, 7.649, 21.044], [7.428, 8.784, 17.512], [6.588, 1.394, 17.269], [8.81, 10.41, 22.808], [3.677, 10.263, 18.698], [8.813, 1.281, 21.333], [3.562, 9.117, 22.432], [10.383, 4.626, 18.768], [1.811, 7.97, 22.862], [3.77, 1.443, 17.479], [1.093, 4.69, 14.678], [7.064, 10.367, 20.848], [3.561, 7.643, 21.046], [2.033, 9.052, 18.832], [8.809, 6.268, 19.209], [3.785, 6.514, 17.263], [3.521, 5.017, 18.638], [0.061, 2.401, 21.041], [1.986, 2.439, 17.55], [4.138, 9.181, 16.954], [7.062, 7.643, 21.044], [8.808, 5.159, 22.805], [0.181, 5.9, 13.373], [5.326, 1.089, 19.296], [8.412, 0.412, 15.581], [5.312, 2.717, 22.858], [3.558, 5.116, 20.852], [0.228, 10.223, 18.693], [5.009, 4.997, 14.852], [7.059, 5.117, 20.85], [3.561, 2.394, 21.044], [5.31, 5.158, 22.808], [3.56, 3.865, 22.435], [8.813, 2.718, 22.861], [1.809, 1.282, 21.33], [1.868, 3.734, 19.086], [5.312, 7.968, 22.858], [7.062, 3.865, 22.433], [1.811, 5.16, 22.814], [7.906, 3.269, 15.773], [4.506, 0.63, 14.136], [6.897, 5.553, 14.849], [5.228, 2.083, 17.978], [2.999, 5.863, 15.284], [10.38, 2.027, 14.802], [8.564, 7.502, 15.341], [0.43, 0.503, 16.837], [7.58, 1.786, 16.154], [0.112, 3.126, 17.307], [10.247, 7.83, 12.662], [0.023, 9.841, 14.49], [1.304, 7.731, 18.588], [2.455, 4.893, 12.076], [9.69, 8.642, 11.404], [2.076, 8.946, 12.911], [5.262, 3.676, 18.44], [2.428, 6.297, 12.807]]}, "structure_after_r2SCAN": {"cell_angstrom": [10.5, 10.5, 28.0], "elements": "Si O Si Si Si O O O O Si O O Si O O O O O Si O O Si O O Si Si O Si O Si O O O O Si O O Si O Si O O O Si Si O Si Si Si O Si O O O Si O O O O O O O O Si O O O O O Si O O O Hf Hf Hf Hf Hf Hf O Hf O Hf O O O O O Hf Hf O O O O Hf O O O Hf O O O O O Hf O O O O Hf Hf Hf Hf O O O O O O O O Hf O Hf O O O Hf O O O O Hf O O O O Hf O Hf O O Hf O O Be Ce Be Ce O O O Be O O O Be Be Be O O O", "tags": "111101100011101111100011001001100010010001111001001111000110010000110111121221211111212122211222211112121211212212112211112112211122112222221222111111111111111111", "positions_angstrom": [[6.065, 7.36, 11.848], [9.65, 10.039, 11.754], [4.031, 9.138, 15.373], [2.721, 7.958, 9.226], [8.864, 7.868, 6.297], [10.009, 2.136, 11.8], [9.238, 7.908, 10.196], [5.533, 2.681, 6.634], [7.373, 4.471, 5.994], [2.384, 2.802, 8.85], [3.572, 7.685, 14.837], [9.285, 4.076, 10.266], [5.23, 4.439, 11.532], [10.433, 10.126, 8.525], [3.449, 9.427, 9.384], [8.773, 1.185, 9.746], [6.614, 7.811, 10.376], [3.221, 1.639, 9.619], [7.962, 7.442, 9.402], [9.747, 3.645, 5.345], [7.304, 3.575, 8.438], [9.928, 2.061, 5.726], [6.048, 5.714, 12.296], [7.001, 7.994, 13.034], [4.35, 5.27, 8.754], [6.373, 3.944, 7.145], [2.18, 7.584, 10.704], [0.784, 9.171, 7.513], [3.167, 4.187, 8.635], [2.884, 7.625, 12.16], [0.86, 4.454, 11.862], [6.188, 0.344, 5.616], [8.029, 0.079, 7.461], [1.421, 7.861, 8.198], [0.059, 3.355, 10.912], [2.064, 2.247, 7.386], [4.922, 0.519, 7.968], [5.975, 1.478, 11.823], [10.311, 8.581, 6.376], [8.949, 4.845, 6.127], [3.718, 6.763, 8.834], [8.999, 4.851, 14.039], [4.488, 7.805, 12.008], [8.49, 4.544, 8.96], [4.231, 0.382, 9.417], [1.906, 10.106, 6.83], [2.13, 1.106, 6.253], [8.993, 0.914, 11.349], [5.07, 1.144, 6.468], [5.334, 5.141, 7.486], [0.744, 8.43, 13.788], [5.101, 1.296, 13.133], [5.34, 0.584, 10.591], [7.74, 5.86, 9.422], [7.746, 10.481, 5.855], [3.649, 1.097, 5.67], [9.071, 6.394, 5.622], [5.223, 5.025, 10.049], [6.109, 3.097, 11.567], [9.815, 1.931, 7.354], [0.899, 1.515, 5.255], [6.049, 7.336, 15.607], [9.45, 4.824, 7.684], [9.256, 0.728, 8.293], [8.181, 7.773, 7.782], [7.981, 8.925, 5.415], [2.934, 3.867, 16.869], [7.525, 1.02, 12.044], [8.751, 1.072, 5.138], [10.07, 0.362, 15.462], [3.254, -0.046, 14.874], [1.06, 2.991, 9.724], [9.982, 5.261, 16.966], [7.092, 8.79, 22.474], [5.527, 7.335, 17.657], [8.842, 6.206, 21.375], [5.34, 0.954, 21.372], [9.866, 3.569, 15.564], [5.34, 6.204, 21.376], [7.079, 5.709, 17.252], [7.034, 4.42, 18.852], [5.387, 8.775, 19.086], [7.303, 8.733, 14.858], [10.409, 8.009, 18.115], [1.839, 10.085, 22.844], [8.898, 0.227, 19.148], [0.095, 4.798, 20.896], [1.698, 6.035, 19.13], [0.091, 8.793, 22.475], [1.84, 6.204, 21.38], [0.088, 10.047, 20.891], [1.792, 0.758, 19.178], [3.724, 4.135, 11.97], [3.589, 10.042, 20.888], [0.091, 3.541, 22.477], [7.092, 2.067, 21.085], [1.838, 2.391, 22.9], [5.382, 5.927, 19.249], [8.894, 6.921, 17.354], [5.513, 9.729, 14.816], [8.681, 3.383, 19.005], [8.842, 7.642, 22.902], [0.919, 7.122, 14.76], [5.34, 10.083, 22.845], [7.012, 10.157, 18.714], [0.092, 7.323, 21.085], [7.451, 8.508, 17.564], [6.609, 1.121, 17.31], [8.839, 10.084, 22.849], [3.699, 9.986, 18.737], [8.842, 0.955, 21.374], [3.591, 8.79, 22.473], [10.411, 4.35, 18.797], [1.841, 7.644, 22.903], [3.795, 1.186, 17.536], [1.07, 4.515, 14.675], [7.093, 10.04, 20.889], [3.59, 7.317, 21.087], [2.069, 8.761, 18.864], [8.822, 5.968, 19.238], [3.803, 6.26, 17.294], [3.558, 4.742, 18.656], [0.09, 2.075, 21.082], [2.018, 2.178, 17.589], [4.195, 8.947, 16.985], [7.092, 7.317, 21.086], [8.838, 4.833, 22.846], [0.133, 5.74, 13.401], [5.352, 0.799, 19.337], [8.411, 0.186, 15.609], [5.341, 2.391, 22.899], [3.587, 4.79, 20.893], [0.25, 9.935, 18.735], [4.978, 4.771, 14.834], [7.088, 4.791, 20.891], [3.59, 2.068, 21.085], [5.339, 4.832, 22.849], [3.589, 3.539, 22.476], [8.842, 2.392, 22.902], [1.838, 0.956, 21.371], [1.917, 3.447, 19.122], [5.341, 7.642, 22.9], [7.091, 3.539, 22.474], [1.841, 4.834, 22.856], [7.926, 3.038, 15.837], [4.554, 0.424, 14.166], [6.87, 5.322, 14.863], [5.257, 1.799, 18.027], [2.985, 5.655, 15.302], [10.39, 1.799, 14.846], [8.589, 7.274, 15.375], [0.397, 0.24, 16.887], [7.587, 1.546, 16.198], [0.159, 2.888, 17.312], [10.249, 7.689, 12.672], [0.021, 9.631, 14.531], [1.326, 7.45, 18.647], [2.412, 4.79, 12.065], [9.686, 8.579, 11.44], [2.094, 8.796, 12.965], [5.292, 3.394, 18.468], [2.414, 6.17, 12.805]]}, "run_times": ["melt and quench of 2 cells with the learned potential PET-MAD, 64 runs (162 atoms): 1,854 to 4,591 s each on 4 vCPUs (AMD EPYC, Intel Xeon).", "r²SCAN relaxation, 128 runs (162 atoms): 320 to 6,192 s each on 16 vCPUs (AMD EPYC, Intel Xeon).", "HSE06 single point, 4 runs (162 atoms): 455 to 1,738 s each on 16 vCPUs (AMD EPYC, Intel Xeon)."]}